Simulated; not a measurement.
{"formula": "KH", "space_group": "Fm-3m", "property": "relaxed structure and ground state", "method": {"name": "vdW-DF3-opt2", "program": "VASP 6.6.1", "in_general": "The crystal is relaxed with density functional theory in VASP, a plane-wave PAW code, using vdW-DF3-opt2, a nonlocal van der Waals functional, with spin. DFT starts from a learned potential's guess (PET-MAD or PET-OMat) where that lies near the starting structure, and from the starting structure too where the guess goes far. A few collinear magnetic orders are tried wherever a moment survives, and the relaxation keeps the starting symmetry unless such an order lowers it. All this is at 0 K, for perfectly ordered crystals, without zero-point energy, spin–orbit coupling or a Hubbard U. VASP gives the energies, forces and stresses, and our own optimiser moves the atoms and the cell, with the stress corrected for the finite cutoff."}, "structure": {"cell": {"a": 5.599}, "sites": [["K", "4a", 0, 0, 0], ["H", "4b", 0.5, 0.5, 0.5]], "relaxed_in": "vdW-DF3-opt2", "starting_structure": "a measured one from the Crystallography Open Database", "before_relaxation": {"space_group": "Fm-3m", "cell": {"a": 5.7}, "sites": [["K", "4a", 0, 0, 0], ["H", "4b", 0.5, 0.5, 0.5]]}}, "values": {"volume_Å3_per_atom": 21.94, "density_g_per_cm3": 1.52, "formation_energy_eV_per_atom": -0.294, "band_gap_eV": 3.36, "least_direct_gap_eV": 3.36, "magnetic_order": "none"}, "measured": ["Measured at an unlisted temperature: a = 5.700 Å (Wyckoff, Crystal Structures, volume 1, 1963; COD 9008653). The relaxed volume is 5.2% smaller."], "notes_on_the_results": {"notes": ["Relaxed KH: space group Fm-3m, 2 atoms in the primitive cell, 21.94 Å³ per atom, 1.52 g/cm³", "Neighbours: K has 6 H at 2.80 Å [KH₆ octahedron]. H has 6 K at 2.80 Å. The shortest K–K distance is 3.96 Å.", "Formation energy: −0.294 eV per atom, from bcc K (space group Im-3m) and H₂ molecules.", "Magnetism: no moments survive from a start with parallel spins.", "Band gap (vdW-DF3-opt2): 3.36 eV, direct, at L."]}, "run_times": {"this_calculation": ["VASP, vdW-DF3-opt2 single point (2 atoms, 5×5×5 k-mesh, spin-polarised, light settings): 12 s on 16 vCPUs (AMD EPYC).", "The learned potential PET-OMat, finite-difference Hessian to precondition DFT's relaxation, 2 runs (2 atoms): 7 to 9 s each on 4 vCPUs (Intel Xeon).", "VASP, vdW-DF3-opt2 relaxation, 2 runs (2 atoms, 3 steps): 14 s (5×5×5 k-mesh) and 24 s (432 k-points) on 16 vCPUs (AMD EPYC).", "VASP, vdW-DF3-opt2 single point with band energies (2 atoms, 6×6×6 k-mesh, bands at 104 k-points): 23 s on 16 vCPUs (AMD EPYC).", "Together these used 21 vCPU-minutes."]}}